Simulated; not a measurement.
{"formula": "Hf2CrPt9", "space_group": "P4/mmm", "property": "magnetic ground state among collinear orders", "method": {"name": "r²SCAN", "program": "dft", "known_error": "On metals of V to Ni other than oxides and halides in our tests, it told rightly whether a magnet has a net moment or is an antiferromagnet in 82 of 96, made strong magnets' net moments 14% too large on average, and gave moments to 13 of 22 that have no magnetic order. Its competing phases and elements may have used any of our builds. Put on one zero, their energies agreed within 0.13 meV per atom in nine of ten, but about one magnetic run in fifty ended in another state."}, "notes": ["The moments are spins alone, and a site's is that within a sphere whose radius is about 0.4 of its atom's shortest bond.", "A label such as Pt1 counts that element's sites, in the structure's order.", "The values with spin–orbit coupling rest on a further run, with no atom moved and the spins started along c. All the others leave it out.", "The polarisation is averaged over about 0.1 eV.", "Moments that are too large can reverse the polarisation's sign, as they do in iron.", "r²SCAN puts the magnetic metals Cr, Fe and Co too low in energy beside many of their compounds, so one that has been made can seem unstable, most of all where that element is among its competing phases.", "In our tests r²SCAN made most magnetic metals' net moments too large, a few by over half. A weak moment can be several times too large, and even a large one may not be real."], "caution": "Some of these results are doubtful; see the notes after them.", "structure": {"cell": {"a": 3.977, "c": 11.919}, "sites": [["Hf", "2g", 0, 0, 0.3281], ["Cr", "1a", 0, 0, 0], ["Pt", "1c", 0.5, 0.5, 0], ["Pt", "2e", 0, 0.5, 0.5], ["Pt", "2h", 0.5, 0.5, 0.3325], ["Pt", "4i", 0, 0.5, 0.1645]], "relaxed_in": "r²SCAN", "starting_structure": "a calculated one from the Alexandria database"}, "values": {"magnetic_order": "ferromagnetic", "kind_of_order_is_decided_in_this_method": false, "net_moment_μB_per_formula_unit": 3.29, "magnetisation_T": 0.2, "site_moments_μB": {"Cr": 3.37, "Pt1": -0.06}, "spin_polarisation_at_fermi_level_percent": 42, "with_spin_orbit": {"sizes_of_spin_moments_μB": {"Cr": 3.34}, "net_spin_moment_μB_per_formula_unit": 3.28}, "without_it_on_the_same_k_points": {"sizes_of_spin_moments_μB": {"Cr": 3.35}, "net_spin_moment_μB_per_formula_unit": 3.27}, "list_of_orders": [{"order": "parallel spins", "energy_meV_per_magnetic_atom": 0}, {"order": "spins opposed in none of the Cr–Cr pairs at 3.98 Å and all at 11.92 Å", "energy_meV_per_magnetic_atom": 8.5}, {"order": "spins opposed in all of the Cr–Cr pairs at 3.98 Å and none at 11.92 Å", "energy_meV_per_magnetic_atom": 41}, {"order": "spins opposed in all of the Cr–Cr pairs at 3.98 Å and half at 11.92 Å", "energy_meV_per_magnetic_atom": 43}]}, "ground_state": {"method": "r²SCAN", "program": "dft", "energy_above_hull_meV_per_atom": 4}, "notes_on_the_results": {"notes": ["By their coarse meshes of k-points, the list's energies can be several meV off.", "The magnetic order is undecided, since the lowest states are too close to rank with confidence. One of them has opposed spins and no net moment, and the values are for another.", "This is the lowest state found from seven collinear starts. The list's distances and energies, per Cr, are from rougher runs with fewer k-points, on the structure relaxed from parallel spins. With the two compared states relaxed and with the full k-points, the best other state lies 0.6 meV per Cr higher. The list leaves out further states, from +49 up."]}}